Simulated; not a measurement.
{"formula": "Pd2InF8", "space_group": "C2/m", "property": "plasma frequency and Fermi velocity", "method": {"name": "r²SCAN+rVV10", "program": "The DFT code and BoltzTraP2 26.3.1", "known_error": "In our tests on 28 metals, its plasma frequencies missed the measured ones by 13% in the median and were mostly too high, most of all in the magnets Fe and FeSn, at 1.7 and 2.6 times the measured."}, "notes": ["BoltzTraP2 interpolated the bands from 536 irreducible k-points. The sums over the Fermi surface are at 300 K, without spin–orbit coupling. The plasma frequency is Drude's, unscreened. All electrons are taken to have one mean free path λ, which isn't calculated. Correlations that make electrons heavier are left out.", "These are the figures of the magnetic order that is given, and can change much with that order.", "The remaining notes are on the crystal's structure and ground state.", "Without a U, r²SCAN+rVV10 can turn an insulating oxide or halide with moments into a metal.", "r²SCAN+rVV10 can give a metal moments that are too large, or that the real one lacks, and can choose the wrong order."], "caution": "Some of these results are doubtful; see the notes after them.", "values": {"plasma_frequency_eV": 1.84, "rms_fermi_velocity_1e5_m_per_s": 4.01, "resistivity_times_mean_free_path_1e-16_ohm_m2": 58.2, "lowest_plasma_frequency_eV": 0.07, "highest_plasma_frequency_eV": 3.17, "resistivity_times_mean_free_path_along_best_axis_1e-16_ohm_m2": 19.5, "resistivity_times_mean_free_path_along_worst_axis_1e-16_ohm_m2": null}, "structure": {"cell": {"a": 8.987, "b": 6.811, "c": 4.84, "beta": 99.92}, "sites": [["Pd", "4i", 0.3722, 0, 0.7388], ["In", "2a", 0, 0, 0], ["F", "4i", 0.1511, 0, 0.726], ["F", "4i", 0.4103, 0, 0.2507], ["F", "8j", 0.129, 0.2101, 0.2479]], "relaxed_in": "r²SCAN+rVV10", "starting_structure": "a calculated one from the Alexandria database"}, "ground_state": {"method": "r²SCAN+rVV10", "program": "dft", "energy_above_hull_meV_per_atom": 85, "magnetic_order": "antiferromagnetic"}, "notes_on_the_results": {"notes": ["The plasma frequency is 3.17 eV along c, 0.23 along b and 0.07 normal to the bc plane, with a root mean square of 1.84. On their own k-mesh, these sums have 0.11 states per eV and atom at the Fermi level.", "The resistivity times λ is 19.5 × 10⁻¹⁶ Ω m² along c, 3600 along b and 40000 normal to the bc plane, with a harmonic mean of 58.2. A product of over 999 isn't given as a value, since it is only rough, and the k-mesh's noise can make it far too low.", "A plasma frequency under 0.2 eV may be mostly the k-mesh's noise.", "Its free electrons move almost only along one direction. Such a metal often opens a gap by a Peierls distortion, which needs a larger cell or less symmetry than the relaxation allows."]}, "run_times": {"this_property": ["r²SCAN+rVV10 single point with band energies, 6 runs (22 atoms, 320 k-points, spin-polarised): from 48 s (bands at 86 k-points) to 66 s (bands at 320 k-points) on 16 vCPUs, summing to 5.7 min.", "BoltzTraP2, band interpolation and Boltzmann transport, 3 runs (22 atoms, 10 bands): from 3 s (86 irreducible k-points) to 4 s (536 irreducible k-points) on 4 vCPUs (Intel Xeon), summing to 10 s.", "Together these used 92 vCPU-minutes."]}}